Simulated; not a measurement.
{"formula": "La6Al2Sn", "space_group": "Immm", "property": "plasma frequency and Fermi velocity", "method": {"name": "r²SCAN", "program": "The DFT code and BoltzTraP2 26.3.1", "known_error": "In our tests on 28 metals, its plasma frequencies missed the measured ones by 13% in the median and were mostly too high, most of all in the magnets Fe and FeSn, at 1.7 and 2.6 times the measured."}, "notes": ["BoltzTraP2 interpolated the bands from 1166 irreducible k-points. The sums over the Fermi surface are at 300 K, without spin–orbit coupling. The plasma frequency is Drude's, unscreened. All electrons are taken to have one mean free path λ, which isn't calculated. Correlations that make electrons heavier are left out.", "These are the figures of the magnetic order that is given, and can change much with that order."], "caution": "The crystal's structure or ground state is in some doubt; see the notes after the results.", "structure": {"cell": {"a": 10.454, "b": 10.28, "c": 11.128}, "sites": [["La", "8l", 0, 0.2114, 0.1746], ["La", "8m", 0.2987, 0, 0.2412], ["La", "8n", 0.318, 0.2735, 0], ["Al", "4e", 0.1298, 0, 0], ["Al", "4i", 0, 0, 0.3816], ["Sn", "2b", 0, 0.5, 0.5], ["Sn", "2d", 0.5, 0, 0.5]], "relaxed_in": "r²SCAN", "starting_structure": "a calculated one from the Alexandria database"}, "values": {"plasma_frequency_eV": 1.43, "rms_fermi_velocity_1e5_m_per_s": 1.75, "resistivity_times_mean_free_path_1e-16_ohm_m2": 46.2, "lowest_plasma_frequency_eV": 1.2, "highest_plasma_frequency_eV": 1.6, "resistivity_times_mean_free_path_along_best_axis_1e-16_ohm_m2": 38.8, "resistivity_times_mean_free_path_along_worst_axis_1e-16_ohm_m2": 61.3, "spin_polarisation_of_current_percent": -1}, "ground_state": {"method": "r²SCAN", "program": "dft", "energy_above_hull_meV_per_atom": 72, "magnetic_order": "ferromagnetic", "kind_of_order_is_decided_in_this_method": false}, "notes_on_the_results": {"notes": ["The plasma frequency is 1.60 eV along a, 1.47 along c and 1.20 along b, with a root mean square of 1.43.", "The resistivity times λ is 38.8 × 10⁻¹⁶ Ω m² along a, 43.7 along c and 61.3 along b, with a harmonic mean of 46.2.", "The mean plasma frequency is 1.01 eV for the majority spin and 1.01 eV for the minority spin, which add in squares. In these sums the two spins have 0.50 and 0.35 states per eV and atom, with root-mean-square velocities of 1.60 and 1.94 × 10⁵ m/s. With one relaxation time, the current's spin polarisation is 1%, in favour of the minority spin.", "The remaining notes are on the crystal's structure and ground state.", "The magnetic order is undecided, since the lowest states are too close to rank with confidence. DFT often gives a metal weak moments that the real one lacks, so this one's may not be real."]}, "run_times": {"this_property": ["r²SCAN single point with band energies, 10 runs (18 atoms, 192 k-points, spin-polarised): from 93 s (bands at 27 k-points) to 8.8 min (bands at 583 k-points) on 16 vCPUs, summing to 52 min.", "BoltzTraP2, band interpolation and Boltzmann transport, 5 runs (18 atoms): from 4 s (27 bands, 27 irreducible k-points) to 15 s (28 bands, 1,166 irreducible k-points) on 4 vCPUs (Intel Xeon), summing to 35 s.", "Together these used 14 vCPU-hours."]}}